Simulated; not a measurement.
{"formula": "AlSiO3(OH)", "space_group": "P2_1/c", "property": "lattice thermal conductivity", "of": {"temperature_K": 300}, "method": {"name": "the phonons' Boltzmann equation with three-phonon, four-phonon and isotope scattering, and wave-like tunnelling between branches, on forces from r²SCAN", "program": "The DFT code, phono3py 4.13 and FourPhonon 1.3, with our own scripts for the force constants", "known_error": "In our test of r²SCAN near 300 K on 44 crystals that are bonded in three dimensions, it lay typically 13% above single crystals' measured values and 50% above polycrystals', and one in ten was off by a factor of 2. None of those was a metal or a magnet, or held hydrogen."}, "notes": ["The conductivity is a mean over directions, for the perfect lattice as it is at 0 K, whether or not that survives to this temperature.", "The force constants were fitted to the forces in 70 randomly displaced supercells, with Born charges found by perturbation theory with r²SCAN.", "The strongest bonds set the cubic forces' share, which says little of a loosely held atom.", "The carriers' medians are weighted by the heat that each mode carries, and that of the free path needn't be the product of the other two. These medians follow whichever modes still carry the heat, so more scattering can raise them.", "The carriers' speed along a direction is only its part that way, and the figures that name no direction are of the mean.", "Branches are counted from the lowest at each wavevector.", "The phonons' mesh has 225 wavevectors, and a listed mode's share of the heat is that of all its equivalent wavevectors together. The modes nearest Γ also stand for the longer waves that the mesh misses, so their shares, and those of the lowest frequencies, depend on the mesh.", "Tunnelling between branches is in the conductivity, and is left out of the shares of the heat and of the medians.", "The crystal is taken as perfectly ordered, and any mixing of its elements on one kind of site, as in a solid solution, would usually lower the conductivity, and greatly if their masses differ widely.", "Hydrogen's zero-point motion is large, and its effect on the force constants is left out. In our test, r²SCAN gave LiH 1.5 times its measured conductivity, and NaH 3 times a pressed pellet's.", "An element's sites are numbered in the order in which the structure lists them.", "Wavevectors q are in the reciprocal axes of the conventional cell.", "The remaining notes are on the crystal's structure and ground state.", "The measured crystal that matches it was made under high pressure, and may be only metastable at normal pressure.", "The gap in r²SCAN is typically 20 to 30% too narrow, by our tests."], "structure": {"cell": {"a": 7.002, "b": 4.373, "c": 9.185, "beta": 129.99}, "sites": [["Al", "4e", 0.1397, 0.029, 0.4353], ["H", "4e", 0.1373, 0.5359, 0.6878], ["Si", "4e", 0.4076, 0.0265, 0.8199], ["O", "4e", 0.1307, 0.7037, 0.7592], ["O", "4e", 0.1376, 0.1945, 0.6243], ["O", "4e", 0.3734, 0.1886, 0.9796], ["O", "4e", 0.3938, 0.7007, 0.1535]], "relaxed_in": "r²SCAN", "starting_structure": "a measured one from the Crystallography Open Database"}, "values": {"conductivity_W_per_m_K": 16, "conductivity_by_axis_W_per_m_K": {"a": 12, "b": 13, "c": 21}, "principal_conductivities_W_per_m_K": [12, 13, 24], "isotopically_pure_conductivity_W_per_m_K": 16, "conductivity_in_100_nm_grains_W_per_m_K": 11, "conductivity_by_axis_within_one_100_nm_grain_W_per_m_K": {"a": 9.2, "b": 8.8, "c": 14}, "frequency_below_which_heat_is_carried_in_100_nm_grains_cm-1": {"50%": 173, "90%": 411}, "percent_of_heat_by_the_lowest_three_branches_in_100_nm_grains": 55, "lattice_thermal_diffusivity_mm2_per_s": 5.6, "isochoric_heat_capacity_MJ_per_m3_K": 2.89, "heat_carriers": {"median_free_path_nm": 34, "median_speed_km_per_s": 5.7, "median_lifetime_ps": 5.4, "percent_of_heat_capacity_that_carries_half_the_heat": 1.2}, "heat_carriers_along_the_best_direction": {"median_speed_km_per_s": 5.5, "median_lifetime_ps": 6.2, "percent_of_heat_capacity_that_carries_half_the_heat": 0.55}, "heat_carriers_along_the_worst_direction": {"median_speed_km_per_s": 3.3, "median_lifetime_ps": 4.2, "percent_of_heat_capacity_that_carries_half_the_heat": 1.1}, "frequency_below_which_heat_is_carried_cm-1": {"50%": 135, "90%": 355}, "percent_of_heat_by_frequency_cm-1": {"0 to 100": 27, "100 to 150": 28, "150 to 200": 14, "200 to 250": 9, "250 to 300": 6, "300 to 350": 5, "350 to 400": 3, "400 to 450": 2, "450 to 500": 1, "over 500": 4}, "percent_of_heat_by_branch": {"1": 17, "2": 27, "3": 22, "4": 5, "5": 3, "6": 2, "7 to 84": 23}, "modes_that_carry_the_most_heat": [{"branch": 2, "at": "q = (0, 1/9, 0)", "equivalent_wavevectors": 2, "frequency_cm-1": 55, "speed_km_per_s": 6.5, "lifetime_ps": 52, "percent_of_heat": 4.0}, {"branch": 3, "at": "q = (0, 0, 1/5)", "equivalent_wavevectors": 2, "frequency_cm-1": 108, "speed_km_per_s": 11, "lifetime_ps": 14, "percent_of_heat": 3.5}, {"branch": 2, "at": "q = (0, 0, 1/5)", "equivalent_wavevectors": 2, "frequency_cm-1": 63, "speed_km_per_s": 6.7, "lifetime_ps": 31, "percent_of_heat": 3.0}, {"branch": 1, "at": "q = (0, 0, 1/5)", "equivalent_wavevectors": 2, "frequency_cm-1": 59, "speed_km_per_s": 6.3, "lifetime_ps": 33, "percent_of_heat": 2.8}, {"branch": 3, "at": "q = (0, 1/9, 1/5)", "equivalent_wavevectors": 4, "frequency_cm-1": 133, "speed_km_per_s": 10, "lifetime_ps": 7.2, "percent_of_heat": 2.6}, {"branch": 2, "at": "q = (0, 1/9, 1/5)", "equivalent_wavevectors": 4, "frequency_cm-1": 77, "speed_km_per_s": 6.4, "lifetime_ps": 17, "percent_of_heat": 2.4}, {"branch": 3, "at": "q = (1/5, 0, −1/5)", "equivalent_wavevectors": 2, "frequency_cm-1": 88, "speed_km_per_s": 9.9, "lifetime_ps": 11, "percent_of_heat": 2.4}, {"branch": 3, "at": "q = (1/5, 1/9, −1/5)", "equivalent_wavevectors": 4, "frequency_cm-1": 109, "speed_km_per_s": 9.4, "lifetime_ps": 6.5, "percent_of_heat": 2.0}], "heat_capacity_weighted_anharmonic_linewidth_percent_of_frequency": 0.88, "cubic_forces_at_classical_thermal_displacements_percent_of_harmonic": 11, "four_phonon_percent_of_heat_carrying_phonons_scattering": 9, "tunnelling_percent_of_conductivity": 5}, "ground_state": {"method": "r²SCAN", "program": "dft", "energy_above_hull_meV_per_atom": 63, "magnetic_order": "none"}, "notes_on_the_results": {"notes": ["The direction of the lowest principal value lies 9° from a.", "The conductivity would be 11% higher without four-phonon scattering, and 1% lower in the relaxation-time approximation.", "Our own correction for the longest sound waves, which phono3py's mesh samples poorly, gives 15% of the conductivity.", "The grains' walls are taken to scatter every phonon. The conductivity in grains includes 0.85 W/(m K) of tunnelling, which was calculated again with the walls' scattering added to the modes' widths. The values by axis within one grain include tunnelling.", "Tunnelling isn't calculated again for the mean values without four-phonon scattering and with one isotope of each element, but is held at 0.84 W/(m K).", "By the fitted force constants, the lowest optical mode at Γ is 205 cm⁻¹, moving the atoms mostly along b, with 45% of its kinetic energy on O (27% on O4), 28% on Al and 27% on Si; and the lowest mode of the waves that double the cell, at q = (1/2, 0, 1/2), is 113 cm⁻¹, with 47% of its kinetic energy on O (17% on O1 and 13% on O4), 28% on Si and 24% on Al. A mode can be low because its atoms are heavy, so these shares needn't show which atom is held most loosely.", "A separate calculation of its harmonic spectrum, by frozen waves, found no imaginary mode at its own wavevectors."]}, "run_times": {"this_property": ["Drawing of randomly displaced supercells: 4 s on 4 vCPUs (AMD EPYC).", "r²SCAN single point, 74 runs: from 6 s (84 atoms, 6 k-points) to 22 s (140 atoms, 2×2×2 k-mesh) on 16 vCPUs (AMD EPYC), summing to 14 min.", "r²SCAN DFPT permittivity and Born charges with their ground state (28 atoms, 48 k-points, further k-points of its own for the field's response): 15 s on 16 vCPUs (AMD EPYC).", "phono3py and FourPhonon, phonon Boltzmann transport with three-phonon scattering and randomly sampled four-phonon processes, after a fit of force constants to given forces (28 atoms, 225 three-phonon q-points): 8.4 min on 16 vCPUs (AMD EPYC).", "Together these used 6.1 vCPU-hours."]}}